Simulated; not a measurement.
{"formula": "C12H8CoCuN8O4", "space_group": "C2/c", "property": "orbital make-up of the electronic states", "method": {"name": "r²SCAN+rVV10, with Löwdin's projections of the states", "program": "our DFT code", "known_error": "In our tests on 61 crystals, our DFT code and VASP agreed within 0.05 eV on a centre and 1 point on a share nine times in ten, but another choice of orbitals often changes a share by 10 to 60% of itself, and typically moves a centre by 0.1 eV, or by 0.3 for an early metal's d and 0.7 for a metal's p."}, "notes": ["Our DFT code projects the states on free atoms' orbitals, made orthogonal by Löwdin's method, and our own script averages over energy, so counts and shares are approximate.", "The remaining notes are on the crystal's structure and ground state.", "r²SCAN makes azides too stable beside N₂. So an azide can seem stable though the real one would release energy by giving off N₂.", "Without a U, the gap in r²SCAN+rVV10 of a compound with moments on an open d shell can be several times too narrow.", "r²SCAN+rVV10 can choose the wrong magnetic order, or give one to a crystal that really has none."], "caution": "The crystal's structure or ground state is in some doubt; see the notes after the results.", "values": {"filled_shells": null, "shares_of_the_band_edges_percent": null}, "structure": {"cell": {"a": 12.612, "b": 13.491, "c": 10.358, "beta": 105.87}, "sites": [["Cu", "4a", 0, 0, 0], ["Co", "4e", 0, 0.145, 0.25], ["C", "8f", 0.1337, 0.3419, 0.3055], ["C", "8f", 0.1383, 0.0429, 0.8176], ["C", "8f", 0.1928, 0.2267, 0.1766], ["C", "8f", 0.2114, 0.4103, 0.2904], ["C", "8f", 0.2194, 0.1149, 0.7886], ["C", "8f", 0.2272, 0.2096, 0.8428], ["O", "8f", 0.1045, 0.0639, 0.9187], ["O", "8f", 0.1112, 0.0303, 0.2409], ["N", "8f", 0.0289, 0.2745, 0.5851], ["N", "8f", 0.0374, 0.2054, 0.5245], ["N", "8f", 0.0468, 0.134, 0.4577], ["N", "8f", 0.1222, 0.2521, 0.2471], ["H", "8f", 0.0775, 0.3592, 0.3649], ["H", "8f", 0.171, 0.2334, 0.8989], ["H", "8f", 0.1827, 0.1533, 0.1329], ["H", "8f", 0.217, 0.4824, 0.3376]], "relaxed_in": "r²SCAN+rVV10", "starting_structure": "a measured one from the Crystallography Open Database"}, "ground_state": {"method": "r²SCAN+rVV10", "program": "our DFT code", "energy_above_hull_meV_per_atom": 301, "magnetic_order": "ferromagnetic", "kind_of_order_is_decided_in_this_method": false}, "notes_on_the_results": {"notes": ["A run for this analysis departs from the ground state's: a moment differs by 1.54 μB and the gap between the same k-points is 0.30 eV in place of 0.98. So one of the two isn't converged, or they are in different states. For that reason its figures, which follow, don't count as the crystal's values. Filled states per atom, of the shells that this analysis covers, with their centre, and in brackets their mean energies around the 10% and the 90% mark: Cu 3d, 9.3 electrons at −3.21 eV (−5.46 to −1.83); Co 3d, 7.5 electrons at −1.17 eV (−4.09 to −0.24); C 2p, 2.4 electrons at −6.26 eV (−9.52 to −2.95); O 2p, 4.7 electrons at −5.29 eV (−9.25 to −2.65); N 2p, 3.2 electrons at −6.06 eV (−9.08 to −2.11); H 1s, 0.6 electrons at −7.09 eV (−10.01 to −4.79). Energies are from the valence-band top, and states are counted down to −12 eV. A shell may have gaps between its marks, and a little weight in a distant band can pull either one far out.", "A run for this analysis departs from the ground state's: a moment differs by 1.54 μB and the gap between the same k-points is 0.30 eV in place of 0.98. So one of the two isn't converged, or they are in different states. For that reason its figures, which follow, don't count as the crystal's values. States within 0.3 eV of the valence-band top: 63% Co 3d, 13% N 2p, 12% O 2p, 4% C 2p, 1% H 1s and 7% in other orbitals. The highest filled state itself is 63% Co 3d, 13% N 2p, 12% O 2p, 4% C 2p, 1% H 1s and 7% in other orbitals. States within 0.3 eV of the conduction-band bottom: 32% Co 3d, 27% N 2p, 26% Cu 3d, 7% O 2p, 2% C 2p and 6% in other orbitals. The lowest empty state itself is 53% Cu 3d, 26% N 2p, 11% O 2p, 2% C 2p, 1% Co 3d and 6% in other orbitals. The analysis covers only Cu 3d, Co 3d, C 2p, O 2p, N 2p and H 1s, so any other shell, such as the s of Cu and Co, counts among the other orbitals, however large its part. The other spin's edge lies 0.17 eV below the top and 0.96 eV above the bottom. The top and the bottom have the same spin.", "The remaining notes are on the crystal's structure and ground state.", "The magnetic order is undecided, since the lowest states are too close to rank with confidence."]}, "run_times": {"this_property": ["Our DFT code, r²SCAN+rVV10 single point with density of states, 2 runs (68 atoms, 6×6×6 k-mesh for the density of states, spin-polarised): 7.4 min (48 k-points) and 11 min (5×5×5 k-mesh) on 16 vCPUs (AMD EPYC)."]}}